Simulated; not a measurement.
{"formula": "Pb5Ge3O11", "space_group": "P3", "property": "the elastic constants, and the bulk, shear and Young's moduli, in a hybrid", "method": {"name": "small strains in a hybrid, starting from the crystal as relaxed in r²SCANh", "program": "dft", "run_in": "r²SCANh", "as_run": ["The DFT code strained the relaxed crystal in r²SCANh. Its stresses are corrected for a coarse k-mesh by runs of r²SCAN."], "in_general": "The crystal is strained slightly along each independent direction, in the hybrid that relaxed it and its own magnetic order. Each cell's atoms are relaxed on a coarse k-mesh, and r²SCAN's change of stress on a fine one corrects for that, except in a magnetic or correlated insulator, or where a strain nearly closes r²SCAN's gap. The moduli are Hill's means at 0 K. The DFT code relaxes the crystal and each strained cell's atoms, and gives the stresses. Our own scripts combine them and fit the constants."}, "notes": ["The DFT code strained the relaxed crystal in r²SCANh. Its stresses are corrected for a coarse k-mesh by runs of r²SCAN."], "values": {"bulk_modulus_in_GPa": 37, "shear_modulus_in_GPa": 23, "Young's_modulus_in_GPa": 58}, "structure": {"cell": {"a": 10.27, "c": 10.71}, "sites": [["Pb", "1a", 0, 0, 0], ["Pb", "1a", 0, 0, 0.327], ["Pb", "1a", 0, 0, 0.6476], ["Pb", "1b", "1/3", "2/3", 0.3258], ["Pb", "1b", "1/3", "2/3", 0.6689], ["Pb", "1b", "1/3", "2/3", 0.9911], ["Pb", "3d", 0.3975, 0.0591, 0.5101], ["Pb", "3d", 0.408, 0.0805, 0.1423], ["Pb", "3d", 0.4118, 0.3392, 0.8498], ["Ge", "3d", 0.0555, 0.7174, 0.1681], ["Ge", "3d", 0.0539, 0.3282, 0.832], ["Ge", "3d", 0.0659, 0.7104, 0.4713], ["O", "3d", 0.0237, 0.626, 0.318], ["O", "3d", 0.0842, 0.8305, 0.8684], ["O", "3d", 0.1531, 0.5256, 0.8318], ["O", "3d", 0.166, 0.4156, 0.1555], ["O", "3d", 0.1663, 0.1659, 0.4892], ["O", "3d", 0.1922, 0.1436, 0.1589], ["O", "3d", 0.1944, 0.4593, 0.4723], ["O", "3d", 0.2868, 0.034, 0.6899], ["O", "3d", 0.3558, 0.0931, 0.9418], ["O", "3d", 0.4289, 0.4202, 0.0596], ["O", "3d", 0.4324, 0.4295, 0.5814]], "relaxed_in": "r²SCANh", "starting_structure": "a measured one from the Crystallography Open Database"}, "notes_on_the_results": {"notes": ["Elastic constants in GPa (atoms relaxed under strains of about 1%, x along a and y in the plane of a and b): C₁₁ = 69.3, C₁₂ = 25.5, C₁₃ = 15.5, C₃₃ = 85.3, C₄₄ = 20.8, C₁₄ = 0.0, C₁₅ = −2.1.", "A polycrystal, by Hill's mean: bulk modulus 37.4 GPa, shear modulus 23.3 GPa, Young's modulus 57.9 GPa, Poisson's ratio 0.24.", "Held at the hybrid's lattice and not its own, and with its atoms relaxed, r²SCAN gives a bulk modulus of 38.4 GPa and a shear modulus of 23.1 GPa."]}, "run_times": {"this_calculation": ["r²SCAN relaxation in a fixed cell for the elastic constants, 5 runs (57 atoms, 3×3×3 k-mesh): from 2.4 min (7 steps) to 4.6 min (8 steps) on 16 vCPUs, summing to 15 min.", "r²SCANh relaxation in a fixed cell for the elastic constants, 4 runs (57 atoms, 3 k-points): from 56 s (6 steps) to 94 s (4 steps) on 16 vCPUs, summing to 5.0 min.", "r²SCAN single point for the elastic constants, 4 runs (57 atoms, 3 k-points): 22 to 24 s each on 4 vCPUs (AMD EPYC), summing to 90 s.", "r²SCAN single point for the elastic constants, 4 runs (57 atoms, 3×3×3 k-mesh): 32 to 95 s each on 16 vCPUs, summing to 3.5 min.", "Together these used 6.3 vCPU-hours."]}}